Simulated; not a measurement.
{"formula": "AgAlS2", "space_group": "I-42d", "property": "quasiparticle band gap", "method": {"name": "G₀W₀ from r²SCAN with the DFT code's correction for the incomplete basis, without phonons or spin–orbit coupling, but for the values that name the coupling", "program": "The DFT code, with the basis correction from", "known_error": "In our tests on 29 compounds of Ag, G₀W₀ from r²SCAN with the basis correction and the self-energy's diagonal alone missed 16 measured band gaps by 0.2 eV on average (by 7% in the median) and by 0.4 at worst, and was too wide in 4 and too narrow in 12. It lay from 0.27 eV below to 0.70 eV above the 13 measured optical gaps, which excitons can lower, and differed from them by 9% in the median. Spin–orbit coupling was included in those tests."}, "notes": ["For the gap with spin–orbit coupling, each band edge is moved as the coupling moves it in r²SCAN.", "Excitons absorb light below this gap: by some tens of meV in a covalent semiconductor, by up to several tenths of an eV in an oxide, and by 1 to 4 eV where molecular ions or separate groups, such as NO₂⁻ or VO₄³⁻, hold them.", "Coordinates of k are in the reciprocal axes of the conventional cell."], "caution": "Some of these results are doubtful; see the notes after them.", "structure": {"cell": {"a": 5.731, "c": 10.342}, "sites": [["Ag", "4a", 0, 0, 0], ["Al", "4b", 0, 0, 0.5], ["S", "8d", 0.2952, 0.25, 0.125]], "relaxed_in": "r²SCAN", "starting_structure": "a measured one from the Crystallography Open Database"}, "values": {"band_gap_eV": 3.66, "gap_type": "direct, or nearly so", "valence_top_at": "Γ", "conduction_bottom_at": "Γ", "least_direct_gap_eV": 3.66, "numerical_error_eV": 0.25, "quasiparticle_weight_at_valence_top": 0.78, "quasiparticle_weight_at_conduction_bottom": 0.81, "gap_between_the_same_states_in_r²SCAN_eV": 2.52, "gap_between_the_same_states_with_bare_exchange_eV": 10.0, "band_gap_with_spin_orbit_eV": 3.64, "least_direct_gap_with_spin_orbit_eV": 3.64}, "measured": ["The measured band gap is 3.19 eV, the energy of the direct band-edge exciton, at 300 K, by thermoreflectance spectroscopy, on a single crystal, taken here to be of the form with space group I-42d (Ho and Pan, AIP Advances, 2012).", "A measured gap includes the effects of vibrations and of spin–orbit coupling, which usually narrow it, and an optical one is lower again by the exciton's binding. Where the gap is indirect, a value that isn't said to be direct or indirect may be the lowest direct gap.", "Measured: band gap 3.13 eV (chalcopyrite).", "Measured: band gap 3.13 eV (single crystal, room-temperature gap).", "Measured: band gap 3.19 eV (single crystal, 300 K, thermoreflectance)."], "ground_state": {"method": "r²SCAN", "program": "dft", "energy_above_hull_meV_per_atom": 0, "band_gap_eV": 2.51, "magnetic_order": "none"}, "notes_on_the_results": {"notes": ["Other k-points, in another valley or along a flat band, lie so near an edge in energy that whether the gap is direct is too close to tell.", "In r²SCAN the valence-band top is at a point near k = (0.57, 0, 0), where G₀W₀'s band is too near its own top to tell which is higher.", "On 32 k-points, with the screening and the empty bands cut off at 100 eV, G₀W₀'s gap is an unconverged 3.25 eV between the final edge states. Extrapolating the mesh, from 16 and 32 points, changes that by +0.02 eV. The DFT code's own correction for the incomplete basis, taken from two further runs on that finer mesh, one without it and one with it and with the program's own choice of bands and screening cutoff, changes it by +0.38 eV. The numerical error is about ±0.25 eV, mostly from the basis. The basis's share of that error isn't measured for this crystal, but is taken as 40% of the correction, and at least 0.25 eV.", "The compact d levels of Ag converge very slowly with the basis in GW, so where they form a band edge, the gap rests on the DFT code's correction for that basis, and may be off by a few tenths of an eV.", "Spin–orbit coupling changes r²SCAN's gap by under 0.02 eV.", "As is usual, this G₀W₀ takes only the self-energy's diagonal, and linearises the quasiparticle equation. The weights Z are from the runs without the basis correction.", "The DFT code gives the quasiparticle levels and their correction for the basis, and our own scripts extrapolate them in k-points and interpolate them onto a denser mesh of k-points."]}, "run_times": {"this_property": ["G₀W₀@r²SCAN quasiparticle energies with their ground state, 2 runs (8 atoms, 420 bands, 100 eV screening cutoff): 1.7 min (16 k-points) and 4.5 min (32 k-points) on 4 vCPUs (AMD EPYC).", "r²SCAN single point with band energies, 2 runs (8 atoms, 75 k-points): 4 s (bands at 2 k-points) and 8 s (bands at 5 k-points) on 4 vCPUs (AMD EPYC).", "G₀W₀@r²SCAN quasiparticle energies without the basis correction, with their ground state (8 atoms, 32 k-points, 420 bands, 100 eV screening cutoff): 33 s on 4 vCPUs (Intel Xeon).", "G₀W₀@r²SCAN quasiparticle energies with the basis correction, with their ground state (8 atoms, 32 k-points, 257 bands, 101 eV screening cutoff): 38 s on 4 vCPUs (Intel Xeon).", "r²SCAN+SOC single point with band energies (8 atoms, 75 k-points, with a search for the band edges): 32 s on 16 vCPUs (AMD EPYC).", "Together these used 39 vCPU-minutes."]}}